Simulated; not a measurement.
{"formula": "Na4TlBr5", "space_group": "Immm", "property": "effective masses", "method": {"name": "r²SCAN+rVV10 without spin–orbit coupling or phonons, as the bare bands' conductivity masses, averaged over each edge's carriers at 300 K", "program": "The DFT code and BoltzTraP2 26.3.1", "known_error": "Without spin–orbit coupling, masses in compounds of Tl, Pb, Bi, Po or At can be far off, and in our tests on two lead chalcogenides were about four times the measured ones or more."}, "notes": ["A carrier's mass is the harmonic mean over directions.", "The distance to the next band is the least at one k-point, among the states within 0.1 eV of the edge.", "Spin–orbit coupling on its heavy atoms can change the masses markedly.", "Values are capped at 50 mₑ. A heavier mass is only rough, and the interpolation's noise can make it far too light.", "Coordinates of k are in the reciprocal axes of the conventional cell.", "The remaining notes are on the crystal's structure and ground state.", "Without spin–orbit coupling, the gap in r²SCAN+rVV10 of a halide of Tl or Pb is typically about 10% too narrow.", "With spin–orbit coupling a gap in r²SCAN+rVV10 is usually too narrow, so it needn't be nearer the real one than the gap without."], "values": {"electron_mass_mₑ": 1.1, "electron_masses_by_direction_mₑ": {"along a": 0.65, "along b": 0.85, "along c": "over 50"}, "electron_density_of_states_mass_mₑ": 1.9, "effective_density_of_conduction_states_at_300_K_per_cm3": 6.4e+19, "conduction_bottom_at": "zone-boundary point k = (0.5, 0.5, 0)", "distance_to_the_next_conduction_band_eV": 0.76, "hole_mass_mₑ": 0.66, "hole_masses_by_direction_mₑ": {"along b": 0.23, "along a": 8.5, "along c": "over 50"}, "hole_density_of_states_mass_mₑ": 4.1, "effective_density_of_valence_states_at_300_K_per_cm3": 2.1e+20, "valence_top_at": "near k = (0.19, 0.5, 0.5)", "distance_to_the_next_valence_band_eV": 1.44}, "structure": {"cell": {"a": 4.215, "b": 6.17, "c": 21.614}, "sites": [["Na", "4i", 0, 0, 0.2067], ["Na", "4i", 0, 0, 0.3972], ["Tl", "2a", 0, 0, 0], ["Br", "2d", 0.5, 0, 0.5], ["Br", "4j", 0.5, 0, 0.1144], ["Br", "4j", 0.5, 0, 0.302]], "relaxed_in": "r²SCAN+rVV10", "starting_structure": "a calculated one, made by putting other elements into a structure from the Materials Project or the Crystallography Open Database and relaxing it with the learned potential PET-OMat"}, "ground_state": {"method": "r²SCAN+rVV10", "program": "dft", "energy_above_hull_meV_per_atom": 32, "magnetic_order": "none"}, "notes_on_the_results": {"notes": ["Electrons, whose edge lies at the zone-boundary point k = (0.5, 0.5, 0): 0.65 mₑ along a, 0.85 along b and 71 along c, with a harmonic mean of 1.10. Their density-of-states mass, with all bands and valleys, is 1.88 mₑ. At the edge's own wavevector, the next band lies 0.88 eV higher. Among the states within 0.1 eV of the edge, that vertical distance falls to about 0.76 eV.", "Holes, whose edge lies at a point near k = (0.19, 0.5, 0.5): 0.23 mₑ along b, 8.51 along a and 1500 along c, with a harmonic mean of 0.66. Their density-of-states mass, with all bands and valleys, is 4.08 mₑ. At the edge's own wavevector, the next band lies 1.61 eV lower. Among the states within 0.1 eV of the edge, that vertical distance falls to about 1.44 eV."]}, "run_times": {"this_property": ["r²SCAN+rVV10 single point with band energies, 2 runs (10 atoms, 36 k-points): 10 s (bands at 1 k-point) and 11 s (bands at 48 k-points) on 4 vCPUs (Intel Xeon).", "r²SCAN+rVV10 single point with band energies, 5 runs (10 atoms, 36 k-points): from 6 s (bands at 157 k-points) to 23 s (bands at 320 k-points) on 16 vCPUs, summing to 65 s.", "BoltzTraP2, band interpolation and Boltzmann transport (10 atoms, 2 bands, 689 irreducible k-points): 25 s on 4 vCPUs (AMD EPYC).", "Together these used 20 vCPU-minutes."]}}